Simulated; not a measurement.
{"formula": "Cs3HS2O8", "space_group": "C2/m", "property": "band gap under pressure", "method": {"name": "r²SCAN, from cells of slightly less and more volume with the shape and atoms relaxed, at 0 K", "program": "dft", "known_error": "In our tests of r²SCAN on nine mostly stiff crystals without moments, the gap's dE/d ln V was on average 1.0 eV from the measured one and its dE/dP 7 meV per GPa, though a soft crystal's error per GPa can be many times that."}, "notes": ["The remaining notes are on the crystal's structure and ground state.", "The gap in r²SCAN is typically 20 to 30% too narrow, by our tests."], "values": {"gap_slope_with_pressure_meV_per_GPa": 210, "gap_slope_with_log_volume_eV": -4.72, "least_direct_gap_slope_with_log_volume_eV": -4.77, "hydrostatic_bulk_modulus_GPa": 22.4}, "structure": {"cell": {"a": 10.587, "b": 6.238, "c": 8.239, "beta": 111.2}, "sites": [["Cs", "2a", 0, 0, 0], ["Cs", "4i", 0.1974, 0, 0.613], ["H", "2b", 0, 0.5, 0], ["S", "4i", 0.4308, 0, 0.233], ["O", "4i", 0.3012, 0, 0.2589], ["O", "4i", 0.3978, 0, 0.0341], ["O", "8j", 0.0106, 0.3052, 0.3027]], "relaxed_in": "r²SCAN", "starting_structure": "a calculated one, made by putting other elements into a structure from the Materials Project or the Crystallography Open Database and relaxing it with the learned potential PET-OMat"}, "ground_state": {"method": "r²SCAN", "program": "dft", "energy_above_hull_meV_per_atom": 2, "band_gap_eV": 6.19, "magnetic_order": "none"}, "notes_on_the_results": {"notes": ["With 2% less and more volume (steps of 0.02 in ln V), and the shape and atoms relaxed, the pressure changes by +0.49 and −0.41 GPa, which is a bulk modulus of 22.4 GPa. Each 1% of volume changes a by 0.41%, b by 0.16% and c by 0.51%, and the angles too.", "The r²SCAN gap changes by +94 meV when squeezed and by −94 meV when stretched, so dE/d ln V is −4.72 eV and dE/dP is 210.1 meV per GPa.", "The least direct gap changes by +96 meV when squeezed and by −94 meV when stretched, so its dE/d ln V is −4.77 eV and its dE/dP is 212.4 meV per GPa."]}, "run_times": {"this_property": ["r²SCAN relaxation in a fixed cell, 9 runs (14 atoms, 144 k-points): from 13 s (2 steps) to 24 s (6 steps) on 16 vCPUs (Intel Xeon), summing to 2.8 min.", "r²SCAN single point with band energies, 3 runs (14 atoms, 45 k-points): from 7 s to 10 s (both of those: bands at 58 k-points) on 16 vCPUs (Intel Xeon), summing to 25 s.", "Together these used 51 vCPU-minutes."]}}